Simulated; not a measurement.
{"formula": "Lu1.5Sc0.5Si2O7", "space_group": "C2/m", "property": "random alloy", "of": {"alloy": "(Lu1-xScx)2Si2O7", "x": 0.25}, "method": {"name": "r²SCAN on a special quasirandom cell of 110 atoms, at 0 K and without the entropy of mixing; the gap is HSE06's without spin–orbit coupling, self-consistent on one k-point, plus what a dense mesh adds in the end members, and with degenerate band edges averaged", "program": "The DFT code, and icet 4.0 for the arrangement", "known_error": "In our tests on 19 crystals other than halides to which it gave over 6 eV, HSE06 missed the measured gap, mostly an edge of absorption, by 0.65 eV on average, and was usually too narrow; in 15 alloys, mostly of tetrahedral semiconductors, its bowing was 0.2 eV off on average."}, "notes": ["In our tests two codes' mixing energies differed by up to 1.3 meV per atom, which here would be 0.04 eV in the interaction parameter.", "The distances are means over each shared site's 6 nearest atoms."], "caution": "Some of these results are doubtful; see the notes after them.", "values": {"band_gap_eV": 6.59, "band_gap_with_spin_orbit_eV": 6.51, "gap_type": null, "valence_top_at": "Γ", "conduction_bottom_at": "Γ", "bowing_at_this_x_eV": 0.07, "bowing_with_spin_orbit_eV": 0.19, "end_members_gaps_in_this_structure_eV": {"Lu2Si2O7": 6.54, "Sc2Si2O7": 6.39}, "mixing_energy_meV_per_atom": 3.1, "interaction_parameter_eV_per_shared_site": 0.09, "formation_energy_eV_per_atom": -3.471, "density_g_per_cm3": 5.58, "volume_Å3_per_atom": 12.27, "volume_above_vegards_law_percent": -0.1, "mean_nearest_neighbour_distances_Å": {"Lu–O": 2.22, "Sc–O": 2.14}}, "structure": {"cell": {"a": 6.701, "b": 8.741, "c": 4.715, "beta": 102.23}, "sites": [[{"Lu": 0.75, "Sc": 0.25}, "4g", 0, 0.3079, 0], ["Si", "4i", 0.2209, 0, 0.4108], ["O", "2c", 0, 0, 0.5], ["O", "4i", 0.3865, 0, 0.7168], ["O", "8j", 0.2364, 0.153, 0.2184]], "relaxed_in": "r²SCAN", "starting_structure": "one between the relaxed Lu2Si2O7 and Sc2Si2O7, both begun in the structure of Lu2Si2O7, which is a measured one from the Crystallography Open Database"}, "ground_state": {"method": "r²SCAN", "program": "dft", "energy_above_hull_meV_per_atom": 3}, "notes_on_the_results": {"notes": ["The direct and indirect gaps are too close to tell which is the smaller.", "The gap with spin–orbit coupling is HSE06's, less the 0.08 eV that the coupling takes from r²SCAN's gap in this cell.", "The bowing is of the gap at Γ, which is 6.54 eV in Lu2Si2O7 and 6.79 in Sc2Si2O7.", "The structure is the supercell's average, in Lu2Si2O7's symmetry, and the atoms lie up to 0.14 Å from its sites. A learned potential took the relaxation's first steps, and DFT finished it.", "The formation energy is relative to hcp Lu (ferromagnetic in r²SCAN, unlike the real metal; the moments lower that metal by about 25 meV per Lu atom), hcp Sc (ferromagnetic in r²SCAN, unlike the real metal; the moments lower that metal by about 40 meV per Sc atom), diamond Si and O₂ molecules."]}, "run_times": {"this_property": ["r²SCAN single point, 3 runs (11 atoms): from 6 s (75 k-points, spin-polarised) to 16 s (288 k-points) on 4 vCPUs, summing to 30 s.", "r²SCAN relaxation (11 atoms, 75 k-points, 5 steps): 9 s on 4 vCPUs (Intel Xeon 6975P-C).", "r²SCAN single point with band energies, 2 runs (11 atoms, 75 k-points): 8 s (bands at 5 k-points) and 14 s (bands at 114 k-points) on 4 vCPUs (Intel Xeon).", "The learned potential PET-MAD, first guess at the structure, which DFT may not use (11 atoms): 15 s on 4 vCPUs (AMD EPYC).", "r²SCAN single point, 3 runs (11 atoms): from 8 s (80 k-points) to 10 s (324 k-points) on 4 vCPUs (Intel Xeon), summing to 27 s.", "r²SCAN relaxation (11 atoms, 80 k-points, 4 steps): 8 s on 4 vCPUs (Intel Xeon).", "r²SCAN relaxation (110 atoms, 2×2×2 k-mesh, 4 steps): 39 s on 16 vCPUs (AMD EPYC).", "r²SCAN single point with band energies, 2 runs: 6 s (11 atoms, 80 k-points, bands at 145 k-points) and 24 s (110 atoms, 1 k-point, bands at 6 k-points) on 16 vCPUs (Intel Xeon).", "r²SCAN single point with band energies, 3 runs (11 atoms): from 5 s (80 k-points, bands at 11 k-points) to 6 s (10 k-points, bands at 5 k-points) on 4 vCPUs (Intel Xeon), summing to 16 s.", "The learned potential PET-MAD, relaxations of the shaken end members, with the choice of their supercell (110 atoms): 61 s on 4 vCPUs (Intel Xeon).", "HSE06 single point with band energies, 4 runs (11 atoms, bands at 5 k-points): from 9 s (36 k-points) to 16 s (10 k-points) on 16 vCPUs, summing to 46 s.", "icet and the learned potential PET-MAD, search for a special quasirandom structure, and its relaxation to start DFT from (110 atoms): 49 s on 4 vCPUs (Intel Xeon).", "r²SCAN+SOC single point with band energies, 2 runs (11 atoms, 10 k-points, bands at 5 k-points): 9 to 13 s each on 4 vCPUs (Intel Xeon).", "r²SCAN+SOC single point with band energies (110 atoms, 1 k-point, bands at 1 k-point): 37 s on 16 vCPUs (AMD EPYC).", "HSE06 single point with unfolded bands (110 atoms, 1 k-point, bands at 5 k-points): 31 min on 16 vCPUs (Intel Xeon).", "Together these used 9.2 vCPU-hours.", "Its runs, timed or not, include those on its pure end members."]}}